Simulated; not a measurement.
{"formula": "AlTi2VO6", "space_group": "P1", "property": "band gap and magnetic moments under pressure", "method": {"name": "r²SCAN+U (U = 1.4 eV on Ti and 1 eV on V), from cells of slightly less and more volume with the shape and atoms relaxed, at 0 K", "program": "dft", "known_error": "In our tests of r²SCAN on nine mostly stiff crystals without moments, the gap's dE/d ln V was on average 1.0 eV from the measured one and its dE/dP 7 meV per GPa, though a soft crystal's error per GPa can be many times that, and those tests say nothing of a magnet's slopes."}, "notes": ["The remaining notes are on the crystal's structure and ground state.", "In our tests on oxides, the gap in r²SCAN with a U missed measured ones by 0.5 eV on average, and was about as often too wide as too narrow.", "r²SCAN+U can choose the wrong magnetic order, or give one to a crystal that really has none.", "With a U, an order of the d orbitals can distort a crystal far more than it really does."], "caution": "Some of these results are doubtful; see the notes after them.", "values": {"gap_slope_with_pressure_meV_per_GPa": -6.2, "gap_slope_with_log_volume_eV": 1.34, "least_direct_gap_slope_with_log_volume_eV": 0.96, "log_moment_slope_with_log_volume": 0.51, "hydrostatic_bulk_modulus_GPa": 215}, "structure": {"cell": {"a": 5.04, "b": 5.042, "c": 5.385, "alpha": 62.12, "beta": 89.85, "gamma": 60.13}, "sites": [["Al", "1a", 0, 0, 0], ["Ti", "1a", 0.3008, 0.4037, 0.8977], ["Ti", "1a", 0.7986, 0.4038, 0.3943], ["V", "1a", 0.4975, 0.0058, 0.4958], ["O", "1a", 0.0743, 0.1934, 0.197], ["O", "1a", 0.1865, 0.2, 0.7135], ["O", "1a", 0.3878, 0.5391, 0.1982], ["O", "1a", 0.6106, 0.4792, 0.7167], ["O", "1a", 0.736, 0.8741, 0.199], ["O", "1a", 0.9079, 0.903, 0.712]], "relaxed_in": "r²SCAN+U (U = 1.4 eV on Ti and 1 eV on V)", "starting_structure": "a calculated one from the Alexandria database"}, "ground_state": {"method": "r²SCAN+U", "program": "dft", "energy_above_hull_meV_per_atom": 37, "band_gap_eV": 0.9, "magnetic_order": "antiferromagnetic"}, "notes_on_the_results": {"notes": ["With 2% less and more volume (steps of 0.02 in ln V), and the shape and atoms relaxed, in the same magnetic order, the pressure changes by +4.49 and −4.11 GPa, which is a bulk modulus of 215 GPa. Each 1% of volume changes a by 0.30%, b by 0.32% and c by 0.36%, and the angles too.", "The r²SCAN+U gap changes by −26 meV when squeezed and by +27 meV when stretched, so dE/d ln V is 1.34 eV and dE/dP is −6.2 meV per GPa.", "The least direct gap changes by −18 meV when squeezed and by +20 meV when stretched, so its dE/d ln V is 0.96 eV and its dE/dP is −4.5 meV per GPa.", "The integral of the spin density's size, which is 0.37 μB per atom, changes by −1.03% when squeezed and by +1.01% when stretched, so d ln m/d ln V is 0.51.", "A slope of under 1 eV in the volume is within the method's error, so even its sign is unsure.", "The remaining notes are on the crystal's structure and ground state.", "The crystal's structure is within 0.1 Å of space group R3.", "The crystal's relaxation began in space group R3 with 10 atoms in the primitive cell, and didn't keep that symmetry."]}, "run_times": {"this_property": ["r²SCAN+U relaxation in a fixed cell, 9 runs (20 atoms, 200 k-points, spin-polarised): from 53 s (2 steps) to 2.1 min (6 steps) on 16 vCPUs (AMD EPYC), summing to 14 min.", "r²SCAN+U single point with band energies, 3 runs (20 atoms, 200 k-points, spin-polarised): from 37 s to 42 s (both of those: bands at 99 k-points) on 16 vCPUs (AMD EPYC), summing to 2.0 min.", "Together these used 4.4 vCPU-hours."]}}